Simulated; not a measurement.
{"formula": "LiTaF6", "space_group": "R-3", "property": "point defect", "of": {"defect": "Mg on Li's site"}, "method": {"name": "r²SCAN supercell at one k-point, searched from several starting structures in PBEsol, corrected for its size, and set against HSE06's band edges", "program": "VASP 6.6.1, with our DFT code for the band edges and the permittivity, and pydefect 0.10.1 for the correction"}, "notes": ["Charges from +1 to −1 were calculated, in a supercell of 64 atoms whose images lie 10.4 Å apart. There, at one mean-value k-point, away from Γ, VASP relaxed seven defect structures with PBEsol, and then, with r²SCAN, the best at each charge that the defect held. A relaxation stops, often at its first step in the second functional, once it is predicted to gain under 4 meV more in the first or 8 meV in the second, and that gain is counted. One that runs out of steps may have up to 50 meV left. The size correction (after Kumagai and Oba) uses a static permittivity of 6.0 to 6.3 by axis.", "The band edges are HSE06's, by our DFT code, 8.6 eV apart. Aligned by the mean electrostatic potential, HSE06's valence-band top lies 1.07 eV below r²SCAN's, and its conduction-band bottom 0.47 eV above r²SCAN's, whose gap is 7.08 eV with the supercell's settings. These values leave out spin–orbit coupling, which narrows the ground state's gap by 0.15 eV. Unless it is said below, a deep level stays put while those edges move, so its depth changes by that edge's shift.", "Only the nearest neighbours are listed, so longer bonds may be left out.", "The remaining notes are on the crystal's structure and ground state.", "The gap of a halide in r²SCAN is typically 25 to 35% too narrow, by our tests.", "With spin–orbit coupling a gap in r²SCAN is usually too narrow, so it needn't be nearer the real one than the gap without."], "caution": "Some of these results are doubtful; see the notes after them.", "structure": {"cell": {"a": 5.205, "c": 13.618}, "sites": [["Li", "3a", 0, 0, 0], ["Ta", "3b", 0, 0, 0.5], ["F", "18f", 0.0088, 0.4023, 0.2475]], "relaxed_in": "r²SCAN", "starting_structure": "a calculated one from the Materials Project"}, "values": {"stable_charges": null, "transition_levels": null, "formation_energy_with_fermi_level_at_valence_band_top_eV": null, "formation_energy_with_fermi_level_in_mid_gap_eV": null}, "ground_state": {"method": "r²SCAN", "program": "our DFT code", "energy_above_hull_meV_per_atom": 0, "magnetic_order": "none"}, "notes_on_the_results": {"notes": ["The defect's levels aren't settled, since at a charge of 0 and −1 a run didn't finish or didn't settle.", "The study goes on without counting those runs of the defect, so none of the numbers below is settled. That leaves no calculated state at a charge of −1, though one there may be stable. It may lie far lower, so any formation energy below may be far too high, and any charge beyond those that were calculated is a guess. As the Fermi level rises through the gap, the defect's charge goes from +1 to 0. (+1/0) lies 7.68 eV above the valence-band top and 0.94 eV below the conduction-band bottom. A missing state could only deepen the donor level.", "At a charge of +1, it has 6 F at 1.98 Å, where Li had 6 F at 2.01 Å. At a charge of 0, with one unpaired electron and 93% of the atoms' spin on six Ta, it has 6 F at 1.98 Å, where Li had 6 F at 2.01 Å.", "Formation energy, not settled: −2.47 eV with the Fermi level in mid-gap (−6.77 eV at the valence-band top and 0.90 eV at the conduction-band bottom), under the conditions of growth that favour the defect most, with chemical potentials, counted from the elements at 0 K, of −3.06 eV for Mg and −2.60 eV for Li, in equilibrium with elemental Ta, solid MgF₂ from the Materials Project and solid MgTa₂F₁₂ (structure by analogy). Where the energy is below zero, the defect would form until it had moved the Fermi level.", "At a charge of 0 the defect can capture a hole from the valence-band top, which frees 7.68 eV. Its luminescence isn't settled, since its levels aren't, so these numbers are only for information. The atoms then move, by 0.4 amu^½ Å in mass-weighted distance, and give 0.53 eV to phonons, so the emission peaks at 7.15 eV. Of that relaxation, 0.46 eV is the correction for the cell's size, mostly for the ions' polarisation beyond it. The motion and its forces are only those within the cell. They relax too little within the cell for the phonons' energy to be told from noise, but by a classical estimate the band is 0.39 eV wide at half its height at 300 K. As it came, that energy is 82 meV, for a Huang–Rhys factor of 6.5, which is only for information. The two states' parabolas cross 24.1 eV up, which is the classical barrier to capture without light. Any error in HSE06's gap passes into these energies.", "At a charge of 0 and −1 at least one starting structure didn't settle, or rearranged the whole cell, and is left out."], "on_the_method": {"known_error": "Twenty donors' levels were 0.15 eV from measured ones on average, but the seven deeper than 0.1 eV were 0.4 off and the worst 1.4; formation energies were 0.5 eV off for Schottky and Frenkel pairs, nearly all in halides, and a like calculation of neutral oxygen vacancies was 0.8 eV off."}}, "run_times": {"this_property": ["Our DFT code, r²SCAN single point (8 atoms, 98 k-points): 5 s on 4 vCPUs (AMD EPYC).", "Our DFT code, HSE06 single point with band energies (8 atoms, 4×4×4 k-mesh, bands at 1 k-point): 12 s on 16 vCPUs (AMD EPYC).", "Our DFT code, r²SCAN single point with band energies (8 atoms, 6×6×6 k-mesh, bands at 4 k-points): 6 s on 4 vCPUs (AMD EPYC).", "Our DFT code, r²SCAN DFPT Γ-point phonons, permittivity and Born charges with their ground state (8 atoms, 98 k-points, further k-points of its own for the field's response): 13 s on 16 vCPUs (AMD EPYC).", "pydefect, finite-size charge corrections, 6 runs: 2 to 3 s each on 4 vCPUs (AMD EPYC), summing to 15 s.", "Its runs, timed or not, include those on the perfect crystal, and any on an element, but not those behind its hull of competing phases."]}}